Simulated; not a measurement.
{"series": "CH3C(C)CCH2*, on the clean faces of conductors", "what_changes": "the face", "about": "These values are gathered from the members' own records, and the series may have further members that aren't given here. A pair of members is compared in the methods that have both. The methods disagree on it if two put it in opposite orders, each by more than any stated margin, and it's otherwise too close to tell if one is within that margin. Signs are counted likewise. A percentage is null where the mean size is within the margin. Agreement between methods doesn't show that they're right.", "quantities": [{"quantity": "the energy of 5 CH4(g) → CH3C(C)CCH2* + 7.5 H2(g), in eV", "methods_and_checks": ["Plane-wave PAW DFT. rev-vdW-DF2 made the structures and vibrations, from starts that learned potentials proposed, and r²SCAN+rVV10, optB88-vdW and RPBE are single points on those structures. optB88-vdW is close kin to rev-vdW-DF2, so their agreement shows little, and RPBE has no dispersion, so it binds large fragments too weakly. A star marks what is adsorbed. Each fragment is alone in its cell on a clean face, where a film that grows is crowded and rough. Energies are electronic, with no zero-point energy unless they say so. Against 9 binding energies of H, O and small molecules on Ru, Rh and Ir, derived from measurements, the mean absolute error was 0.33 eV (29% of the mean size) in rev-vdW-DF2, 0.49 (43%) in r²SCAN+rVV10, 0.33 (29%) in optB88-vdW and 0.29 (25%) in RPBE. In rev-vdW-DF2, all of them were too strong. RPBE's error is mostly that of NH₃ and two alkanes, which it binds too weakly or not at all. In rev-vdW-DF2, 7 differences between them of over 0.2 eV (0.61 on average) were 25% off, and 100% had the right sign. So rev-vdW-DF2 missed our pass mark (0.2 eV and 25%, with differences under 50% off and 85% right in sign). Trends between faces are barely tested. No measured case had a halogen, a precursor or a large ligand, or was on Mo or a compound."], "members": [{"member": "CsCl-type RuSi(110)", "rev-vdW-DF2": 5.22, "r²SCAN+rVV10": 5.86, "optB88-vdW": 5.28, "RPBE": 7.09}, {"member": "Ru(0001)", "rev-vdW-DF2": 3.71, "r²SCAN+rVV10": 4.15, "optB88-vdW": 3.84, "RPBE": 5.52}], "agreement": {"margin": 0.05, "all methods but RPBE": {"on_each_member's_sign": {"agree": 2, "disagree": 0}, "on_each_pair's_order": {"agree": 1, "disagree": 0}}, "all methods": {"on_each_member's_sign": {"agree": 2, "disagree": 0}, "on_each_pair's_order": {"agree": 1, "disagree": 0}}, "r²SCAN+rVV10 against rev-vdW-DF2": {"on_each_member's_sign": {"agree": 2, "disagree": 0}, "on_each_pair's_order": {"agree": 1, "disagree": 0}, "mean_difference": 0.54, "mean_absolute_difference_as_percent_of_the_mean_size": 12.1, "mean_absolute_difference_in_changes_between_members_as_percent_of_their_mean_size": 13.2}, "optB88-vdW against rev-vdW-DF2": {"on_each_member's_sign": {"agree": 2, "disagree": 0}, "on_each_pair's_order": {"agree": 1, "disagree": 0}, "mean_difference": 0.095, "mean_absolute_difference_as_percent_of_the_mean_size": 2.1, "mean_absolute_difference_in_changes_between_members_as_percent_of_their_mean_size": 4.6}, "RPBE against rev-vdW-DF2": {"on_each_member's_sign": {"agree": 2, "disagree": 0}, "on_each_pair's_order": {"agree": 1, "disagree": 0}, "mean_difference": 1.84, "mean_absolute_difference_as_percent_of_the_mean_size": 41.2, "mean_absolute_difference_in_changes_between_members_as_percent_of_their_mean_size": 4.0}}}]}